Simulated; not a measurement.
{"formula": "Fe3Se4", "space_group": "C2/m", "property": "relaxed structure and formation energy", "method": {"name": "r²SCAN", "program": "dft", "known_error": "On layered and molecular crystals in our tests, it missed measured formation enthalpies by 0.09 eV per atom on average, and without dispersion forces made volumes 4% too large. Its competing phases and elements may have used any of our builds. Put on one zero, their energies agreed within 0.13 meV per atom in nine of ten, but about one magnetic run in fifty ended in another state."}, "notes": ["A learned potential took the relaxation's first steps, and DFT finished it. No distortion of lower symmetry was looked for, except any that an order of spins or orbitals brings, so the crystal may be unstable against one.", "The hull is built from a list of measured and predicted phases of these elements, in the same method. Most of those were relaxed by a learned potential and then loosely by DFT, which in a few left the potential's cell as it was.", "In our tests the cohesive energies of 22 transition metals missed by 0.4 eV per atom on average, and a compound carries its elements' errors in proportion.", "The states at the Fermi level are averaged over about 0.1 eV.", "A label such as Fe1 counts that element's sites, in the structure's order.", "The formation energy is relative to ferromagnetic bcc Fe and trigonal Se.", "A real form can lie above another if it is made at high pressure or temperature. DFT can also misrank two forms, as r²SCAN puts rutile above anatase, and hcp Co above bcc.", "Without a U, r²SCAN can turn an insulating sulfide or selenide with moments into a metal, as r²SCAN did GaV₄S₈ in our tests, though most such metals had no gap in HSE06 either.", "r²SCAN can give a metal moments that are too large, or that the real one lacks, and can choose the wrong order."], "caution": "Some of these results are doubtful; see the notes after them.", "structure": {"cell": {"a": 14.853, "b": 3.445, "c": 7.17, "beta": 128.33}, "sites": [["Fe", "2a", 0, 0, 0], ["Fe", "4i", 0.227, 0, 0.3106], ["Se", "4i", 0.1226, 0, 0.4731], ["Se", "4i", 0.3764, 0, 0.0098]], "relaxed_in": "r²SCAN", "before_relaxation": {"source": "a measured one from the Crystallography Open Database", "space_group": "C2/m", "cell": {"a": 12.704, "b": 3.541, "c": 6.208, "beta": 117.43}, "sites": [["Fe", "2a", 0, 0, 0], ["Fe", "4i", 0.2571, 0, 0.3002], ["Se", "4i", 0.1111, 0, 0.4477], ["Se", "4i", 0.3623, 0, 0.0253]]}}, "values": {"formation_energy_eV_per_atom": -0.33, "energy_above_hull_meV_per_atom": 83, "cohesive_energy_eV_per_atom": 3.77, "band_gap_eV": 0.0, "states_at_fermi_level_per_eV_per_atom": 0.46, "unenhanced_sommerfeld_coefficient_mJ_per_K2_per_mol_of_atoms": 1.07, "density_g_per_cm3": 5.58, "volume_Å3_per_atom": 20.56, "magnetic_order": "antiferromagnetic", "kind_of_order_is_decided_in_this_method": true, "net_moment_μB_per_formula_unit": 0.0, "dimensions_of_bonding": 2, "is_polar": false, "nearest_neighbours_Å": {"Fe–Se": 2.45}, "neighbours": {"Fe1": "6 Se (4 at 2.55 and 2 at 2.68 Å) and 2 Fe at 2.65 Å [FeSe₆ octahedron, angles 84 to 96°]", "Fe2": "5 Se (1 at 2.45, 2 at 2.46 and 2 at 2.50 Å) and 3 Fe (1 at 2.65 and 2 at 2.92 Å)", "Se1": "4 Fe (1 at 2.45, 2 at 2.46 and 1 at 2.68 Å)", "Se2": "4 Fe (2 at 2.50 and 2 at 2.55 Å)"}, "lowest_mixture_of_other_formulas": [{"formula": "Fe4Se5", "space_group": "P4/n", "share_of_atoms": 0.964, "formation_energy_eV_per_atom": -0.429, "structure_is_from": "our own calculations"}, {"formula": "Se", "share_of_atoms": 0.036}], "energy_above_that_mixture_meV_per_atom": 83}, "measured": ["The calculation began from the structure of COD 1527086 (Acta Chemica Scandinavica 24, 2435, 1970).", "Measured: band gap 0 eV (metallic, no gap).", "Measured: density 6.52 g/cm³ (monoclinic, pseudo NiAs type, powder, 293 K, X-ray density from cell, neutron diffraction).", "Measured: formation enthalpy -235 kJ/mol (give or take 0.044, at 298 K).", "Measured: formation enthalpy -235 kJ/mol (powder, 298.15 K, assessed thermochemical data).", "Measured: formation enthalpy -50.7 kcal/mol (298 K).", "Measured: saturation moment per atom 0.0986 μB (ordered NiAs type).", "Measured: saturation moment per atom 0.09857 μB (experimental value quoted from Adachi 1961).", "Measured: volume 17.70 Å³/atom (diffraction)."], "notes_on_the_results": {"notes": ["The crystal's relaxation moved far from the starting structure.", "Its volume ends 16% larger and its cell's a ends 17% longer than in the measured structure from which it began, which is beyond the usual error.", "Through its 6 Se, Fe1 shares faces with 2 Fe, edges with 2 Fe, and corners with 8 Fe (Fe–Se–Fe 116 to 119°). Through its 5 Se, Fe2 shares a face with 1 Fe, edges with 4 Fe, and corners with 4 Fe (Fe–Se–Fe 116 to 119°).", "The strongest bonds, judged by their lengths, form layers, and the shortest contact between those is Se–Se at 3.89 Å.", "Another structure of this formula, one built by analogy with a form of Co₃Se₄, in space group Fd-3m, lies 26 meV per atom below the crystal. That structure has a formation energy of −0.357 eV per atom and 20.3 Å³ per atom, and is listed with 14 atoms in its primitive cell. On its own mesh of k-points, that structure's gap is zero in r²SCAN (a full calculation may find another magnetic order, and a gap that differs by about 1 eV).", "Another structure of this formula, a measured one (COD 1527086) in space group C2/m too but with its atoms arranged differently, lies 13 meV per atom above the crystal.", "In its magnetic order, a distortion strains the crystal by up to 0.3% and shifts atoms by up to 0.04 Å, which is averaged out in the structure that is given. Before that averaging, Fe2 has 5 Se at 2.45 to 2.52 Å."]}, "run_times": {"relaxation_and_ground_state": ["r²SCAN single point, 2 runs (7 atoms): 12 s (384 k-points, light settings) and 14 s (96 k-points, spin-polarised) on 4 vCPUs (AMD EPYC).", "r²SCAN single point, 41 runs (spin-polarised): from 6 s (7 atoms, 384 k-points, light settings) to 33 s (14 atoms, 384 k-points) on 16 vCPUs (AMD EPYC), summing to 9.5 min.", "r²SCAN relaxation, 14 runs (spin-polarised): from 15 s (14 atoms, 150 k-points, 3 steps) to 75 s (14 atoms, 144 k-points, 9 steps) on 16 vCPUs (AMD EPYC), summing to 8.7 min.", "r²SCAN single point with band energies (14 atoms, 384 k-points, bands at 434 k-points, spin-polarised): 78 s on 16 vCPUs (AMD EPYC).", "Together these used 5.2 vCPU-hours."]}}